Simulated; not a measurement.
{"formula": "Fe4Al3Ge", "space_group": "P4/mmm", "property": "altermagnetism and spin splitting", "method": {"name": "r²SCAN", "program": "dft", "known_error": "Its classing of a given order agreed with a second analysis for all 137 antiferromagnets in our tests, so it is as sure as the calculated order and structure."}, "notes": ["The remaining notes are on the crystal's structure and ground state.", "r²SCAN puts the magnetic metals Cr, Fe and Co too low in energy beside many of their compounds, so one that has been made can seem unstable, most of all where that element is among its competing phases.", "r²SCAN can give a metal moments that are too large, or that the real one lacks, and can choose the wrong order."], "caution": "The crystal's structure or ground state is in some doubt; see the notes after the results.", "values": {"is_altermagnet": false, "largest_spin_moment_within_a_sphere_μB": 2.17}, "structure": {"cell": {"a": 2.907, "c": 11.659}, "sites": [["Fe", "2g", 0, 0, 0.1275], ["Fe", "2g", 0, 0, 0.3824], ["Al", "1c", 0.5, 0.5, 0], ["Al", "2h", 0.5, 0.5, 0.2543], ["Ge", "1d", 0.5, 0.5, 0.5]], "relaxed_in": "r²SCAN", "starting_structure": "a calculated one from the Alexandria database"}, "ground_state": {"method": "r²SCAN", "program": "dft", "energy_above_hull_meV_per_atom": 127, "magnetic_order": "antiferromagnetic"}, "notes_on_the_results": {"notes": ["In the calculated order, spins are opposed in all of the Fe2–Fe2 pairs at 2.74 Å and in half of the Fe1–Fe1 pairs at 2.91 Å. An element's sites are numbered as they come in the structure. The real crystal's pattern can be another.", "It isn't an altermagnet, since a translation takes one spin's atoms to the other's, which makes the two spins' bands the same at every k-point. None of the orders that were searched is one.", "The remaining notes are on the crystal's structure and ground state.", "Another structure of this formula, one from our own calculations in space group I4/mmm, lies 21 meV per atom below the crystal.", "In its magnetic order, a distortion strains the crystal by up to 2.2%, which is averaged out in the structure that is given."]}}